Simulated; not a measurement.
{"material": "TaN on InGaAs₂(001)", "family": "semiconductors under one contact", "design": {"semiconductor": "InGaAs2", "face": "(001)", "contact": "TaN"}, "name": "TaN on InGaAs₂(001)", "semiconductor": "InGaAs2", "semiconductor_face": "(001)", "contact": "TaN", "contact_structure": "rock salt", "contact_space_group": "Fm-3m", "spin": "none, so any magnetic order is left out", "terminating_element": null, "segregated_element": null, "method": "Periodic cells of alternating semiconductor and contact, each with two interfaces and its own orientation of the contact, which takes the strain. The learned potential PET-MAD chose each cell's endings and arrangement. Our DFT code then relaxed all but the semiconductor's middle in r²SCAN (PAW, 480 eV). A barrier joins r²SCAN's Fermi level to the bulk's HSE06 band edges through the electrostatic potential in that middle, with spin–orbit coupling in the valence edge. It and the interface energy are means of the cell's two interfaces. The interface energy is against the bulk semiconductor and a bulk supercell of the strained contact that is free to distort, at the chemical potentials given, which are in the middle of any range that is left free, and against the pure element for any added atoms. That supercell has the area in which the cell was searched, and is at least 8 Å thick. The interface energy with no reservoir has each cell at the potentials that favour it least, of those that the two crystals allow with the difference between the two mixed elements held as given. A relaxation has settled once its forces are under 0.12 eV/Å and the next step promises under 0.03 eV, or once they are under 0.35 eV/Å and two steps have gained under 0.03 eV.", "check_against_measurements": {"summary": "The calculated electron barriers were compared with 84 published values, for cleanly laid metals and a few silicides on 16 semiconductors, and their difference between two semiconductors under one contact was 0.42 eV off (root mean square), or 0.38 eV without two partly finished cases. Diamond, SiC, GaN and ZnO were then set aside, as their barriers had been 0.6 to 1.2 eV off in separate checks of changing the contact, and on the other eleven it was 0.30 eV off, against 0.58 eV for predicting none, with barriers that were 0.16 eV too low on average, and nearly 0.4 eV on ZnS, ZnTe and CdTe. The difference between two contacts on one III–V crystal was worse than predicting none, and so was that between two nitrides or other such compounds on Si or Ge. On Ge, counting a later comparison, six of the seven contacts that were calculated under 0.35 eV measure 0.49 to 0.60. The ordered alloys, InAs, GaSb, AlSb, AlP, BP, BAs, BeTe, CdSe, the polar faces of CdS, compound contacts on any of these but Si and Ge, hole barriers, interface energies and the effect of changing the face are unchecked.", "properties": {"electron barrier": {"bar": "missed, with an error in a change of 0.42 eV, against a bar of 0.40 and 1.50 for predicting no change, once two partly finished cases are counted", "least_change_taken_as_resolved": "0.45 eV"}}, "failed": {"a barrier's change between two contacts on one III–V crystal": "an error in a change of 0.22 eV, against a bar of 0.40 and 0.17 for predicting no change", "a barrier's change between two nitrides or other such compounds on Si or Ge": "an error in a change of 0.36 eV, against a bar of 0.40 and 0.26 for predicting no change"}}, "notes": ["arsenic's chemical potential is against its layers as r²SCAN relaxed them, which lie much further apart than in grey arsenic", "every interface is clean and at 0 K; the search lets the outer 3 to 4 Å of each crystal mix, which for a reactive metal can take up most or all of the contact, as that may be only 11 Å thick", "the search is short and can miss the lowest arrangement, and the barriers have no image lowering or band bending", "the k-mesh is shifted to leave out the zone's centre, so states at a band's very edge aren't sampled; a negative barrier means that the Fermi level lies in the band, and its size is rough", "VASP supplied the band edges' small steps from the k-mesh to the true extrema, and the spin–orbit shift", "the two mixed elements' chemical potentials differ as the energies of formation of InAs and GaAs do, or as nearly as the contact allows", "InGaAs₂ is an ordered crystal, which stands for the alloy with equal parts"], "caution": "Some of these results are doubtful; see the notes after them.", "electron_barrier_eV": -0.03, "hole_barrier_eV": 0.55, "hse06_band_gap_eV": 0.52, "interface_energy_J_per_m2": 0.86, "interface_energy_with_no_reservoir_J_per_m2": 1.3, "values_are": "means over the cells", "cells_without_a_result": 0, "barrier_standard_error_eV": 0.1, "barrier_standard_error_is": "from the 0.14 eV by which such a contact's cells usually scatter", "chemical_potentials_against_the_elements_eV": {"In": -0.36, "Ga": -0.49, "As": -0.36, "Ta": -0.96, "N": -0.96}, "cells": [{"contact_face": "(100)", "contact_strains_percent": [-0.4, -0.4], "area_angstrom2": 86.3, "formula": "As45Ga20In20N53Ta51", "electron_barrier_eV": -0.03, "hole_barrier_eV": 0.55, "interface_energy_J_per_m2": 0.87, "k_mesh": [4, 4, 1], "largest_force_eV_per_angstrom": 0.114, "relaxation_settled": true, "thickest_mixed_layer_angstrom": 0.0, "contact_atoms": 104, "contact_atoms_over_3.6_angstrom_from_the_semiconductors": 75, "structure_from_the_learned_potential": {"lattice_angstrom": [[4.154, 8.308, 0.0], [-8.308, 4.154, 0.0], [0.068, -4.847, 39.481]], "species": ["N", "N", "N", "N", "N", "N", "N", "N", "N", "Ta", "Ta", "Ta", "Ta", "Ta", "Ta", "Ta", "Ta", "Ta", "Ta", "Ta", "Ta", "Ta", "Ta", "Ta", "N", "Ta", "Ta", "N", "N", "N", "N", "N", "N", "N", "N", "As", "As", "As", "As", "As", "In", "In", "In", "In", "In", "As", "As", "As", "As", "As", "Ga", "Ga", "Ga", "Ga", "Ga", "As", "As", "As", "As", "As", "In", "In", "In", "In", "In", "As", "As", "As", "As", "As", "Ga", "Ga", "Ga", "Ga", "Ga", "As", "As", "As", "As", "As", "In", "In", "In", "In", "In", "As", "As", "As", "As", "As", "Ga", "Ga", "Ga", "Ga", "Ga", "As", "As", "As", "As", "As", "In", "In", "In", "In", "In", "As", "As", "As", "As", "As", "Ga", "Ga", "Ga", "Ga", "Ga", "As", "As", "As", "As", "As", "Ta", "Ta", "N", "N", "N", "N", "Ta", "N", "N", "Ta", "Ta", "Ta", "Ta", "N", "N", "Ta", "Ta", "Ta", "Ta", "Ta", "Ta", "Ta", "Ta", "N", "N", "N", "Ta", "N", "N", "N", "N", "N", "N", "N", "N", "N", "N", "N", "N", "N", "N", "N", "Ta", "Ta", "Ta", "Ta", "Ta", "Ta", "Ta", "Ta", "Ta", "N", "N", "N", "N", "N", "N", "N", "N", "N", "Ta", "Ta", "Ta", "Ta", "Ta", "Ta", "Ta", "Ta", "Ta"], "cartesian_positions_angstrom": [[-4.887, 4.958, -16.622], [0.72, 2.118, -16.559], [-3.345, 7.523, -16.611], [-2.125, 10.297, -16.61], [3.478, 7.454, -16.456], [1.911, 4.909, -16.597], [-2.098, 3.292, -16.563], [0.675, 9.144, -16.406], [-0.703, 6.227, -16.543], [-1.367, 1.251, -16.621], [-5.49, 7.04, -16.537], [1.31, 6.993, -16.556], [-4.211, 2.876, -16.41], [-2.722, 5.443, -16.537], [-1.287, 8.232, -16.498], [-4.235, 9.531, -16.503], [-0.155, 4.225, -16.46], [-6.937, 4.116, -16.367], [0.668, 1.973, -14.483], [-2.091, 10.439, -14.444], [-3.372, 7.639, -14.406], [-5.019, 4.758, -14.345], [3.492, 7.632, -14.331], [2.068, 4.75, -14.395], [1.429, 6.816, -14.422], [0.705, 8.758, -14.326], [-2.18, 3.692, -14.354], [-1.383, 1.42, -14.467], [-2.902, 5.578, -14.372], [-4.137, 2.685, -14.244], [-5.547, 6.844, -14.34], [-1.348, 8.371, -14.348], [-0.006, 3.998, -14.355], [-4.167, 9.718, -14.304], [-7.012, 4.117, -14.044], [2.103, 8.315, -11.987], [-3.236, 8.217, -11.798], [-5.056, 4.243, -11.747], [-5.744, 8.444, -11.73], [-2.57, 4.069, -11.695], [-2.07, 10.38, -10.417], [-2.053, 1.96, -10.242], [-6.061, 6.254, -10.224], [-2.255, 6.245, -10.201], [2.056, 6.375, -10.229], [0.064, 2.077, -8.74], [-0.065, 6.247, -8.732], [-0.028, 10.284, -8.701], [-4.115, 10.484, -8.702], [-4.164, 6.243, -8.459], [-4.164, 4.075, -7.267], [-4.14, 8.396, -7.257], [0.037, 0.041, -7.293], [0.001, 4.159, -7.352], [-0.022, 8.277, -7.285], [-6.227, 4.147, -5.905], [2.061, 4.18, -5.941], [2.086, 8.308, -5.944], [-2.06, 4.131, -5.944], [-2.072, 8.315, -5.903], [-2.077, 10.385, -4.323], [-6.231, 6.231, -4.323], [2.077, 6.231, -4.323], [-2.077, 2.077, -4.323], [-2.077, 6.231, -4.323], [-4.154, 2.077, -2.726], [-4.154, 6.231, -2.726], [-4.154, 10.385, -2.726], [0.0, 2.077, -2.726], [0.0, 6.231, -2.726], [-4.154, 4.154, -1.363], [-4.154, 8.308, -1.363], [0.0, 0.0, -1.363], [0.0, 4.154, -1.363], [0.0, 8.308, -1.363], [-6.231, 4.154, 0.0], [2.077, 4.154, 0.0], [2.077, 8.308, 0.0], [-2.077, 4.154, 0.0], [-2.077, 8.308, 0.0], [-2.077, 10.385, 1.597], [-6.231, 6.231, 1.597], [2.077, 6.231, 1.597], [-2.077, 2.077, 1.597], [-2.077, 6.231, 1.597], [-4.154, 2.077, 3.195], [-4.154, 6.231, 3.195], [-4.154, 10.385, 3.195], [0.0, 2.077, 3.195], [0.0, 6.231, 3.195], [-4.154, 4.154, 4.557], [-4.154, 8.308, 4.557], [0.0, 0.0, 4.557], [0.0, 4.154, 4.557], [0.0, 8.308, 4.557], [-6.232, 4.145, 5.89], [2.099, 4.172, 5.947], [2.069, 8.308, 5.936], [-2.069, 4.144, 5.934], [-2.095, 8.286, 5.949], [-6.072, 6.204, 7.474], [-2.215, 10.401, 7.49], [-2.093, 2.073, 7.546], [2.061, 6.256, 7.556], [-2.056, 6.198, 7.552], [0.141, 2.042, 8.992], [-0.139, 10.423, 9.029], [0.001, 6.227, 9.188], [-4.084, 6.163, 9.216], [-4.211, 10.414, 9.239], [0.095, 4.058, 10.397], [-0.111, 8.392, 10.415], [-0.005, 0.1, 10.505], [-4.165, 8.267, 10.536], [-4.228, 4.059, 10.577], [1.987, 9.11, 11.614], [-1.987, 3.332, 11.611], [-2.105, 8.491, 11.872], [-6.248, 7.982, 11.855], [-6.168, 4.073, 12.335], [-1.579, 10.276, 14.058], [-6.934, 6.203, 14.032], [-2.205, 5.461, 14.112], [2.078, 6.936, 14.124], [-3.52, 2.654, 14.196], [-0.648, 1.456, 14.133], [-5.622, 9.267, 14.077], [-3.576, 9.578, 14.225], [-4.758, 6.838, 14.236], [-2.703, 7.414, 14.203], [1.549, 8.896, 14.208], [-4.31, 4.686, 14.218], [-1.43, 3.562, 14.204], [0.586, 4.017, 14.292], [-0.677, 8.39, 14.319], [-6.2, 4.132, 16.288], [-0.721, 1.216, 16.254], [-3.675, 2.79, 16.338], [2.139, 6.97, 16.317], [-0.744, 8.127, 16.329], [-1.976, 5.524, 16.31], [-3.63, 9.714, 16.329], [-4.935, 6.91, 16.381], [-5.688, 8.965, 16.132], [-4.09, 11.746, 16.348], [-7.009, 6.201, 16.171], [0.563, 4.162, 16.383], [0.078, 6.216, 16.4], [-1.529, 10.256, 16.294], [-4.097, 4.928, 16.332], [-2.858, 7.605, 16.41], [1.264, 9.034, 16.399], [-1.517, 3.331, 16.324], [-0.626, 1.52, 18.483], [-6.445, 4.174, 18.538], [-3.33, 2.696, 18.555], [1.934, 6.773, 18.554], [-3.449, 9.742, 18.582], [-0.604, 8.418, 18.522], [0.716, 4.175, 18.701], [-4.758, 6.884, 18.672], [-2.288, 5.516, 18.48], [-5.53, 8.936, 18.374], [-2.7, 7.625, 18.65], [-0.153, 6.216, 18.618], [-6.851, 6.294, 18.384], [-4.292, 4.715, 18.518], [-1.339, 3.573, 18.461], [-4.323, 11.799, 18.58], [-1.343, 10.494, 18.514], [1.524, 8.928, 18.551], [-4.017, 11.651, 20.796], [-1.448, 10.209, 20.712], [1.23, 9.074, 20.717], [-5.609, 9.07, 20.581], [-2.812, 7.5, 20.904], [0.127, 6.131, 20.859], [-6.956, 6.09, 20.596], [-4.084, 4.971, 20.735], [-1.413, 3.375, 20.69], [-4.936, 6.97, 20.857], [-1.982, 5.533, 20.645], [0.734, 4.046, 20.89], [-6.104, 4.064, 20.713], [-3.592, 2.82, 20.731], [-0.748, 1.231, 20.694], [-3.504, 9.534, 20.745], [-0.735, 8.145, 20.676], [2.124, 7.033, 20.729]]}, "structure_relaxed_in_r2scan": {"lattice_angstrom": [[4.154, 8.308, 0.0], [-8.308, 4.154, 0.0], [0.147, -4.769, 39.559]], "species": ["N", "N", "N", "N", "N", "N", "N", "N", "N", "Ta", "Ta", "Ta", "Ta", "Ta", "Ta", "Ta", "Ta", "Ta", "Ta", "Ta", "Ta", "Ta", "Ta", "Ta", "N", "Ta", "Ta", "N", "N", "N", "N", "N", "N", "N", "N", "As", "As", "As", "As", "As", "In", "In", "In", "In", "In", "As", "As", "As", "As", "As", "Ga", "Ga", "Ga", "Ga", "Ga", "As", "As", "As", "As", "As", "In", "In", "In", "In", "In", "As", "As", "As", "As", "As", "Ga", "Ga", "Ga", "Ga", "Ga", "As", "As", "As", "As", "As", "In", "In", "In", "In", "In", "As", "As", "As", "As", "As", "Ga", "Ga", "Ga", "Ga", "Ga", "As", "As", "As", "As", "As", "In", "In", "In", "In", "In", "As", "As", "As", "As", "As", "Ga", "Ga", "Ga", "Ga", "Ga", "As", "As", "As", "As", "As", "Ta", "Ta", "N", "N", "N", "N", "Ta", "N", "N", "Ta", "Ta", "Ta", "Ta", "N", "N", "Ta", "Ta", "Ta", "Ta", "Ta", "Ta", "Ta", "Ta", "N", "N", "N", "Ta", "N", "N", "N", "N", "N", "N", "N", "N", "N", "N", "N", "N", "N", "N", "N", "Ta", "Ta", "Ta", "Ta", "Ta", "Ta", "Ta", "Ta", "Ta", "N", "N", "N", "N", "N", "N", "N", "N", "N", "Ta", "Ta", "Ta", "Ta", "Ta", "Ta", "Ta", "Ta", "Ta"], "cartesian_positions_angstrom": [[-4.912, 4.928, -16.633], [0.688, 2.123, -16.552], [-3.4, 7.52, -16.631], [-2.122, 10.314, -16.507], [3.404, 7.478, -16.509], [1.837, 4.906, -16.624], [-2.085, 3.342, -16.68], [0.681, 9.159, -16.416], [-0.794, 6.189, -16.634], [-1.348, 1.297, -16.691], [-5.549, 7.022, -16.641], [1.194, 6.998, -16.579], [-4.134, 2.912, -16.359], [-2.797, 5.412, -16.379], [-1.325, 8.239, -16.558], [-4.318, 9.545, -16.45], [-0.204, 4.228, -16.406], [-6.949, 4.1, -16.333], [0.587, 1.942, -14.522], [-2.143, 10.502, -14.39], [-3.324, 7.653, -14.413], [-5.112, 4.803, -14.306], [3.483, 7.599, -14.363], [2.147, 4.793, -14.433], [1.412, 6.842, -14.48], [0.604, 8.722, -14.373], [-2.274, 3.642, -14.359], [-1.448, 1.372, -14.506], [-3.02, 5.598, -14.306], [-4.233, 2.705, -14.208], [-5.638, 6.884, -14.416], [-1.416, 8.391, -14.364], [-0.01, 3.949, -14.41], [-4.147, 9.697, -14.225], [-7.077, 4.153, -13.963], [2.06, 8.284, -11.998], [-3.19, 8.22, -11.757], [-5.107, 4.256, -11.679], [-5.679, 8.42, -11.7], [-2.624, 4.06, -11.679], [-2.08, 10.378, -10.412], [-2.075, 1.931, -10.264], [-6.063, 6.275, -10.177], [-2.248, 6.231, -10.211], [2.072, 6.363, -10.237], [0.042, 2.075, -8.723], [-0.059, 6.234, -8.724], [-0.037, 10.272, -8.682], [-4.112, 10.486, -8.677], [-4.145, 6.24, -8.433], [-4.17, 4.064, -7.268], [-4.14, 8.399, -7.251], [0.027, 0.04, -7.285], [-0.007, 4.155, -7.345], [-0.022, 8.265, -7.282], [-6.233, 4.148, -5.901], [2.056, 4.176, -5.94], [2.08, 8.309, -5.939], [-2.067, 4.132, -5.94], [-2.071, 8.315, -5.897], [-2.077, 10.385, -4.323], [-6.231, 6.231, -4.323], [2.077, 6.231, -4.323], [-2.077, 2.077, -4.323], [-2.077, 6.231, -4.323], [-4.154, 2.077, -2.726], [-4.154, 6.231, -2.726], [-4.154, 10.385, -2.726], [0.0, 2.077, -2.726], [0.0, 6.231, -2.726], [-4.154, 4.154, -1.363], [-4.154, 8.308, -1.363], [0.0, 0.0, -1.363], [0.0, 4.154, -1.363], [0.0, 8.308, -1.363], [-6.231, 4.154, 0.0], [2.077, 4.154, 0.0], [2.077, 8.308, 0.0], [-2.077, 4.154, 0.0], [-2.077, 8.308, 0.0], [-2.077, 10.385, 1.597], [-6.231, 6.231, 1.597], [2.077, 6.231, 1.597], [-2.077, 2.077, 1.597], [-2.077, 6.231, 1.597], [-4.154, 2.077, 3.195], [-4.154, 6.231, 3.195], [-4.154, 10.385, 3.195], [0.0, 2.077, 3.195], [0.0, 6.231, 3.195], [-4.154, 4.154, 4.557], [-4.154, 8.308, 4.557], [0.0, 0.0, 4.557], [0.0, 4.154, 4.557], [0.0, 8.308, 4.557], [-6.232, 4.147, 5.88], [2.097, 4.178, 5.934], [2.068, 8.312, 5.923], [-2.069, 4.156, 5.924], [-2.095, 8.295, 5.936], [-6.075, 6.208, 7.466], [-2.225, 10.406, 7.494], [-2.099, 2.08, 7.532], [2.051, 6.262, 7.556], [-2.043, 6.212, 7.552], [0.129, 2.052, 8.964], [-0.135, 10.425, 9.012], [0.005, 6.237, 9.189], [-4.085, 6.177, 9.189], [-4.224, 10.425, 9.226], [0.105, 4.057, 10.397], [-0.117, 8.404, 10.431], [-0.065, 0.122, 10.493], [-4.185, 8.273, 10.543], [-4.188, 4.072, 10.551], [1.963, 9.14, 11.619], [-1.972, 3.35, 11.589], [-2.126, 8.525, 11.851], [-6.25, 8.0, 11.857], [-6.116, 4.115, 12.282], [-1.741, 10.31, 14.051], [-6.944, 6.216, 14.069], [-2.213, 5.474, 14.022], [2.038, 6.965, 14.048], [-3.433, 2.732, 14.293], [-0.615, 1.509, 14.074], [-5.681, 9.301, 14.114], [-3.603, 9.598, 14.172], [-4.768, 6.85, 14.304], [-2.755, 7.378, 14.182], [1.613, 8.963, 14.225], [-4.37, 4.67, 14.239], [-1.376, 3.678, 14.19], [0.661, 4.04, 14.36], [-0.784, 8.519, 14.352], [-6.16, 4.163, 16.223], [-0.715, 1.237, 16.175], [-3.603, 2.804, 16.433], [2.1, 7.012, 16.192], [-0.665, 8.177, 16.261], [-2.013, 5.603, 16.213], [-3.558, 9.803, 16.3], [-4.85, 6.993, 16.483], [-5.63, 9.016, 16.179], [-4.13, 11.781, 16.474], [-6.951, 6.215, 16.264], [0.573, 4.152, 16.494], [0.054, 6.222, 16.485], [-1.428, 10.316, 16.393], [-4.077, 4.953, 16.369], [-2.782, 7.697, 16.422], [1.32, 9.051, 16.502], [-1.454, 3.387, 16.328], [-0.682, 1.385, 18.439], [-6.336, 4.237, 18.564], [-3.257, 2.708, 18.63], [2.05, 6.837, 18.418], [-3.392, 9.782, 18.61], [-0.737, 8.388, 18.49], [0.8, 4.292, 18.806], [-4.795, 6.779, 18.704], [-2.152, 5.507, 18.46], [-5.452, 8.946, 18.398], [-2.819, 7.657, 18.73], [-0.078, 6.246, 18.715], [-6.896, 6.391, 18.498], [-4.178, 4.696, 18.53], [-1.21, 3.473, 18.501], [-4.218, 11.812, 18.73], [-1.282, 10.533, 18.587], [1.379, 8.931, 18.739], [-4.044, 11.759, 20.925], [-1.453, 10.246, 20.734], [1.431, 9.154, 20.96], [-5.624, 9.124, 20.596], [-2.641, 7.599, 20.988], [0.125, 6.223, 20.983], [-6.854, 6.155, 20.691], [-4.064, 4.987, 20.794], [-1.401, 3.5, 20.744], [-4.844, 7.072, 20.846], [-1.939, 5.636, 20.636], [0.758, 4.111, 20.982], [-6.091, 4.072, 20.774], [-3.57, 2.846, 20.773], [-0.666, 1.396, 20.662], [-3.52, 9.568, 20.834], [-0.532, 8.308, 20.696], [2.134, 7.064, 20.622]]}}, {"contact_face": "(111)", "contact_strains_percent": [5.1, -1.9], "area_angstrom2": 103.5, "formula": "As49Ga24In24N60Ta53", "electron_barrier_eV": -0.03, "hole_barrier_eV": 0.55, "interface_energy_J_per_m2": 0.85, "rough_electron_barriers_at_the_semiconductors_upper_and_lower_faces_from_the_field_in_its_middle_eV": [0.16, -0.21], "k_mesh": [4, 2, 1], "largest_force_eV_per_angstrom": 0.086, "relaxation_settled": true, "thickest_mixed_layer_angstrom": 0.0, "contact_atoms": 113, "contact_atoms_over_3.6_angstrom_from_the_semiconductors": 80, "structure_from_the_learned_potential": {"lattice_angstrom": [[4.154, 8.308, 0.0], [-8.308, 8.308, 0.0], [-5.842, 0.803, 36.864]], "species": ["Ta", "Ta", "Ta", "Ta", "Ta", "Ta", "Ta", "Ta", "Ta", "Ta", "Ta", "Ta", "N", "N", "N", "N", "N", "N", "N", "N", "N", "N", "N", "N", "Ta", "Ta", "Ta", "Ta", "Ta", "As", "As", "As", "As", "As", "As", "As", "In", "In", "In", "In", "In", "In", "As", "As", "As", "As", "As", "As", "Ga", "Ga", "Ga", "Ga", "Ga", "Ga", "As", "As", "As", "As", "As", "As", "In", "In", "In", "In", "In", "In", "As", "As", "As", "As", "As", "As", "Ga", "Ga", "Ga", "Ga", "Ga", "Ga", "As", "As", "As", "As", "As", "As", "In", "In", "In", "In", "In", "In", "As", "As", "As", "As", "As", "As", "Ga", "Ga", "Ga", "Ga", "Ga", "Ga", "As", "As", "As", "As", "As", "As", "In", "In", "In", "In", "In", "In", "As", "As", "As", "As", "As", "As", "Ga", "Ga", "Ga", "Ga", "Ga", "Ga", "N", "N", "N", "N", "N", "N", "N", "N", "N", "N", "N", "N", "Ta", "Ta", "Ta", "Ta", "Ta", "Ta", "Ta", "Ta", "Ta", "Ta", "Ta", "Ta", "N", "N", "N", "N", "N", "N", "N", "N", "N", "N", "N", "N", "Ta", "Ta", "Ta", "Ta", "Ta", "Ta", "Ta", "Ta", "Ta", "Ta", "Ta", "Ta", "N", "N", "N", "N", "N", "N", "N", "N", "N", "N", "N", "N", "Ta", "Ta", "Ta", "Ta", "Ta", "Ta", "Ta", "Ta", "Ta", "Ta", "Ta", "Ta", "N", "N", "N", "N", "N", "N", "N", "N", "N", "N", "N", "N"], "cartesian_positions_angstrom": [[-0.262, 7.901, -16.278], [-4.768, 5.227, -16.08], [-5.029, 10.732, -16.19], [-1.571, 5.199, -16.139], [2.936, 8.023, -16.093], [-6.501, 7.725, -16.08], [-2.065, 10.564, -16.043], [-0.188, 2.515, -16.087], [-3.984, 13.61, -16.044], [1.12, 10.514, -16.112], [1.31, 5.088, -15.967], [-3.64, 7.965, -15.956], [-8.073, 8.923, -14.989], [-6.748, 11.575, -15.042], [-3.635, 11.707, -14.99], [-0.466, 11.536, -14.95], [1.271, 8.833, -14.99], [-1.894, 8.799, -14.985], [-2.311, 14.357, -14.893], [-0.145, 6.086, -14.825], [-1.656, 3.358, -14.916], [2.856, 6.168, -14.937], [-5.134, 8.941, -14.872], [-3.253, 6.128, -14.811], [-2.102, 12.58, -14.063], [-6.673, 9.832, -13.992], [1.345, 7.191, -13.885], [-3.142, 4.251, -13.884], [-1.654, 7.162, -13.882], [1.057, 4.201, -12.072], [-0.117, 8.158, -11.928], [2.918, 8.218, -11.858], [-1.465, 4.294, -11.78], [-7.021, 8.346, -11.829], [-0.975, 12.598, -11.773], [-2.601, 8.168, -11.673], [2.158, 10.322, -10.312], [-6.472, 10.548, -10.279], [2.007, 6.153, -10.333], [-1.997, 10.464, -10.372], [-2.034, 14.6, -10.304], [-2.05, 6.166, -9.992], [-4.204, 10.457, -8.862], [0.038, 10.379, -8.714], [-4.163, 14.439, -8.748], [-0.061, 2.086, -8.535], [-4.212, 6.264, -8.577], [0.08, 6.257, -8.545], [-0.035, 12.446, -7.282], [-4.155, 8.395, -7.33], [-4.156, 12.43, -7.337], [0.016, -0.067, -7.319], [0.002, 4.165, -7.204], [0.038, 8.356, -7.257], [-2.105, 12.441, -5.932], [-6.219, 8.312, -5.945], [2.108, 4.147, -5.913], [2.113, 8.303, -5.916], [-2.109, 4.162, -5.913], [-2.076, 8.334, -5.946], [-2.077, 10.385, -4.323], [-2.077, 14.54, -4.323], [-6.231, 10.385, -4.323], [2.077, 6.231, -4.323], [2.077, 10.385, -4.323], [-2.077, 6.231, -4.323], [0.0, 10.385, -2.726], [-4.154, 6.231, -2.726], [-4.154, 10.385, -2.726], [-4.154, 14.54, -2.726], [0.0, 2.077, -2.726], [0.0, 6.231, -2.726], [0.0, 12.462, -1.363], [-4.154, 8.308, -1.363], [-4.154, 12.462, -1.363], [0.0, 0.0, -1.363], [0.0, 4.154, -1.363], [0.0, 8.308, -1.363], [-2.077, 12.462, 0.0], [-6.231, 8.308, 0.0], [2.077, 4.154, 0.0], [2.077, 8.308, 0.0], [-2.077, 4.154, 0.0], [-2.077, 8.308, 0.0], [-2.077, 10.385, 1.597], [-2.077, 14.54, 1.597], [-6.231, 10.385, 1.597], [2.077, 6.231, 1.597], [2.077, 10.385, 1.597], [-2.077, 6.231, 1.597], [0.0, 10.385, 3.195], [-4.154, 6.231, 3.195], [-4.154, 10.385, 3.195], [-4.154, 14.54, 3.195], [0.0, 2.077, 3.195], [0.0, 6.231, 3.195], [0.0, 12.462, 4.557], [-4.154, 8.308, 4.557], [-4.154, 12.462, 4.557], [0.0, 0.0, 4.557], [0.0, 4.154, 4.557], [0.0, 8.308, 4.557], [-2.069, 12.322, 5.911], [-6.228, 8.289, 5.918], [2.076, 4.16, 5.913], [2.069, 8.439, 5.905], [-2.077, 4.098, 5.959], [-2.077, 8.355, 5.956], [2.097, 6.337, 7.383], [-2.094, 14.421, 7.395], [-2.093, 6.23, 7.448], [-6.227, 10.381, 7.51], [2.068, 10.398, 7.706], [-2.068, 10.354, 7.709], [0.016, 6.217, 8.989], [-4.155, 14.549, 8.982], [-4.18, 6.193, 9.021], [0.071, 2.054, 9.222], [-4.219, 10.42, 9.227], [0.007, 10.357, 9.432], [0.781, 4.237, 10.224], [-4.928, 8.218, 10.172], [-5.08, 12.641, 10.2], [-7.426, 8.174, 10.212], [0.164, 8.03, 10.611], [-4.268, 4.369, 10.66], [1.594, 7.659, 12.082], [-1.285, 7.6, 12.1], [-4.473, 7.73, 12.104], [-1.584, 13.02, 12.058], [-2.805, 4.73, 12.095], [0.324, 4.718, 12.12], [-3.515, 15.932, 12.14], [-4.772, 13.064, 12.14], [-1.036, 2.036, 12.317], [-3.059, 10.347, 12.315], [-6.217, 10.365, 12.302], [0.013, 10.358, 12.381], [-3.142, 14.032, 12.996], [-4.642, 11.274, 13.05], [-1.258, 5.752, 12.924], [0.519, 2.965, 13.288], [-1.555, 11.3, 13.282], [-2.902, 8.472, 13.151], [-2.562, 2.937, 13.122], [1.84, 5.772, 13.275], [3.148, 8.468, 13.18], [-6.059, 8.503, 13.114], [-4.376, 5.811, 13.338], [0.195, 8.525, 13.396], [-4.811, 14.922, 14.39], [-3.271, 12.347, 14.495], [-1.213, 4.04, 14.503], [0.154, 6.651, 14.504], [-6.169, 12.162, 14.457], [-2.675, 6.623, 14.4], [-7.66, 9.353, 14.468], [-4.628, 9.535, 14.541], [0.009, 12.199, 14.533], [-1.455, 9.398, 14.518], [-6.086, 6.809, 14.482], [1.656, 9.57, 14.614], [-7.714, 7.665, 15.783], [-1.612, 13.275, 15.605], [-0.059, 10.411, 15.834], [1.841, 7.591, 15.61], [-4.912, 13.266, 15.752], [-2.956, 10.432, 15.685], [-1.434, 7.662, 15.817], [0.491, 4.837, 15.626], [-6.291, 10.437, 15.803], [-4.369, 7.592, 15.574], [-2.819, 4.977, 15.785], [-0.864, 2.143, 15.689], [-5.992, 8.485, 16.845], [-4.48, 5.961, 17.083], [-2.523, 3.05, 16.912], [3.109, 8.712, 17.02], [-3.226, 14.053, 16.932], [-1.678, 11.584, 17.013], [0.246, 8.468, 16.974], [1.739, 5.95, 17.059], [-4.596, 11.321, 16.886], [-3.11, 8.682, 17.015], [-1.119, 5.71, 16.926], [0.388, 3.201, 17.116], [-4.867, 15.106, 18.096], [-3.35, 12.36, 18.333], [-1.404, 9.625, 18.069], [0.095, 6.774, 18.365], [-6.223, 12.359, 18.116], [-4.758, 9.588, 18.268], [-2.778, 6.776, 18.159], [-1.233, 4.081, 18.378], [-7.649, 9.53, 18.091], [-6.098, 6.891, 18.32], [0.001, 12.315, 18.152], [1.495, 9.656, 18.302], [-7.821, 7.872, 19.502], [-1.7, 13.278, 19.378], [-0.117, 10.612, 19.515], [1.766, 7.747, 19.376], [-4.89, 13.41, 19.52], [-3.074, 10.469, 19.328], [-1.458, 7.918, 19.432], [0.508, 4.901, 19.423], [-6.358, 10.622, 19.459], [-4.382, 7.716, 19.426], [-2.949, 5.105, 19.521], [-0.969, 2.089, 19.405]]}, "structure_relaxed_in_r2scan": {"lattice_angstrom": [[4.154, 8.308, 0.0], [-8.308, 8.308, 0.0], [-5.896, 0.731, 36.858]], "species": ["Ta", "Ta", "Ta", "Ta", "Ta", "Ta", "Ta", "Ta", "Ta", "Ta", "Ta", "Ta", "N", "N", "N", "N", "N", "N", "N", "N", "N", "N", "N", "N", "Ta", "Ta", "Ta", "Ta", "Ta", "As", "As", "As", "As", "As", "As", "As", "In", "In", "In", "In", "In", "In", "As", "As", "As", "As", "As", "As", "Ga", "Ga", "Ga", "Ga", "Ga", "Ga", "As", "As", "As", "As", "As", "As", "In", "In", "In", "In", "In", "In", "As", "As", "As", "As", "As", "As", "Ga", "Ga", "Ga", "Ga", "Ga", "Ga", "As", "As", "As", "As", "As", "As", "In", "In", "In", "In", "In", "In", "As", "As", "As", "As", "As", "As", "Ga", "Ga", "Ga", "Ga", "Ga", "Ga", "As", "As", "As", "As", "As", "As", "In", "In", "In", "In", "In", "In", "As", "As", "As", "As", "As", "As", "Ga", "Ga", "Ga", "Ga", "Ga", "Ga", "N", "N", "N", "N", "N", "N", "N", "N", "N", "N", "N", "N", "Ta", "Ta", "Ta", "Ta", "Ta", "Ta", "Ta", "Ta", "Ta", "Ta", "Ta", "Ta", "N", "N", "N", "N", "N", "N", "N", "N", "N", "N", "N", "N", "Ta", "Ta", "Ta", "Ta", "Ta", "Ta", "Ta", "Ta", "Ta", "Ta", "Ta", "Ta", "N", "N", "N", "N", "N", "N", "N", "N", "N", "N", "N", "N", "Ta", "Ta", "Ta", "Ta", "Ta", "Ta", "Ta", "Ta", "Ta", "Ta", "Ta", "Ta", "N", "N", "N", "N", "N", "N", "N", "N", "N", "N", "N", "N"], "cartesian_positions_angstrom": [[-0.257, 7.978, -16.242], [-4.738, 5.285, -16.094], [-4.96, 10.847, -16.201], [-1.552, 5.281, -16.141], [3.03, 8.124, -16.112], [-6.466, 7.713, -16.004], [-2.034, 10.626, -16.066], [-0.114, 2.568, -16.102], [-3.924, 13.642, -16.063], [1.165, 10.587, -16.063], [1.391, 5.067, -15.939], [-3.629, 8.015, -15.941], [-8.014, 8.985, -14.995], [-6.684, 11.658, -15.009], [-3.613, 11.748, -14.952], [-0.422, 11.676, -14.952], [1.316, 8.913, -15.016], [-1.892, 8.922, -15.002], [-2.252, 14.398, -14.857], [-0.075, 6.124, -14.892], [-1.507, 3.414, -14.935], [2.9, 6.235, -15.011], [-5.067, 8.995, -14.899], [-3.19, 6.198, -14.844], [-2.081, 12.607, -14.045], [-6.596, 9.893, -14.015], [1.387, 7.273, -13.917], [-3.0, 4.293, -13.934], [-1.559, 7.287, -13.911], [1.118, 4.118, -12.026], [-0.054, 8.402, -12.059], [2.957, 8.187, -11.831], [-1.429, 4.22, -11.753], [-6.959, 8.392, -11.816], [-0.979, 12.557, -11.747], [-2.547, 8.197, -11.672], [2.151, 10.287, -10.314], [-6.465, 10.503, -10.223], [2.036, 6.127, -10.351], [-2.032, 10.481, -10.34], [-2.031, 14.576, -10.333], [-2.078, 6.17, -10.042], [-4.206, 10.443, -8.792], [0.034, 10.373, -8.701], [-4.149, 14.431, -8.73], [-0.087, 2.079, -8.507], [-4.215, 6.25, -8.574], [0.072, 6.273, -8.592], [-0.03, 12.438, -7.281], [-4.143, 8.37, -7.316], [-4.156, 12.428, -7.307], [0.01, -0.076, -7.312], [-0.006, 4.186, -7.229], [0.036, 8.348, -7.263], [-2.098, 12.442, -5.922], [-6.219, 8.308, -5.943], [2.092, 4.154, -5.916], [2.106, 8.299, -5.914], [-2.106, 4.167, -5.916], [-2.068, 8.328, -5.94], [-2.077, 10.385, -4.323], [-2.077, 14.54, -4.323], [-6.231, 10.385, -4.323], [2.077, 6.231, -4.323], [2.077, 10.385, -4.323], [-2.077, 6.231, -4.323], [0.0, 10.385, -2.726], [-4.154, 6.231, -2.726], [-4.154, 10.385, -2.726], [-4.154, 14.54, -2.726], [0.0, 2.077, -2.726], [0.0, 6.231, -2.726], [0.0, 12.462, -1.363], [-4.154, 8.308, -1.363], [-4.154, 12.462, -1.363], [0.0, 0.0, -1.363], [0.0, 4.154, -1.363], [0.0, 8.308, -1.363], [-2.077, 12.462, 0.0], [-6.231, 8.308, 0.0], [2.077, 4.154, 0.0], [2.077, 8.308, 0.0], [-2.077, 4.154, 0.0], [-2.077, 8.308, 0.0], [-2.077, 10.385, 1.597], [-2.077, 14.54, 1.597], [-6.231, 10.385, 1.597], [2.077, 6.231, 1.597], [2.077, 10.385, 1.597], [-2.077, 6.231, 1.597], [0.0, 10.385, 3.195], [-4.154, 6.231, 3.195], [-4.154, 10.385, 3.195], [-4.154, 14.54, 3.195], [0.0, 2.077, 3.195], [0.0, 6.231, 3.195], [0.0, 12.462, 4.557], [-4.154, 8.308, 4.557], [-4.154, 12.462, 4.557], [0.0, 0.0, 4.557], [0.0, 4.154, 4.557], [0.0, 8.308, 4.557], [-2.069, 12.319, 5.889], [-6.228, 8.303, 5.906], [2.076, 4.166, 5.916], [2.069, 8.444, 5.893], [-2.079, 4.11, 5.947], [-2.079, 8.356, 5.935], [2.092, 6.351, 7.388], [-2.077, 14.424, 7.359], [-2.083, 6.241, 7.445], [-6.244, 10.384, 7.528], [2.061, 10.409, 7.688], [-2.07, 10.352, 7.682], [0.018, 6.233, 8.991], [-4.128, 14.534, 8.948], [-4.186, 6.197, 8.999], [0.038, 2.052, 9.241], [-4.206, 10.413, 9.22], [-0.01, 10.371, 9.387], [0.781, 4.246, 10.235], [-4.912, 8.21, 10.182], [-5.069, 12.625, 10.174], [-7.456, 8.163, 10.187], [0.12, 8.064, 10.582], [-4.286, 4.357, 10.609], [1.593, 7.672, 12.074], [-1.268, 7.588, 12.088], [-4.451, 7.691, 12.1], [-1.576, 13.071, 11.996], [-2.825, 4.744, 12.032], [0.343, 4.764, 12.137], [-3.565, 15.872, 12.11], [-4.773, 13.051, 12.108], [-1.026, 2.059, 12.227], [-3.056, 10.34, 12.278], [-6.197, 10.381, 12.197], [0.001, 10.334, 12.323], [-3.143, 13.929, 12.973], [-4.616, 11.236, 13.016], [-1.32, 5.734, 12.842], [0.451, 2.925, 13.292], [-1.602, 11.316, 13.283], [-2.954, 8.453, 13.224], [-2.59, 2.878, 13.05], [1.808, 5.754, 13.296], [3.13, 8.5, 13.241], [-6.151, 8.529, 12.861], [-4.393, 5.805, 13.338], [0.24, 8.514, 13.332], [-4.841, 14.862, 14.384], [-3.32, 12.392, 14.439], [-1.166, 4.067, 14.467], [0.182, 6.731, 14.519], [-6.2, 12.086, 14.402], [-2.61, 6.515, 14.362], [-7.565, 9.286, 14.363], [-4.626, 9.533, 14.483], [0.079, 12.146, 14.484], [-1.452, 9.381, 14.485], [-6.084, 6.866, 14.39], [1.603, 9.666, 14.568], [-7.712, 7.595, 15.726], [-1.58, 13.272, 15.538], [-0.09, 10.383, 15.816], [1.917, 7.738, 15.577], [-4.981, 13.151, 15.735], [-2.91, 10.561, 15.609], [-1.427, 7.642, 15.832], [0.546, 4.926, 15.581], [-6.271, 10.345, 15.756], [-4.344, 7.63, 15.5], [-2.778, 4.872, 15.813], [-0.818, 2.145, 15.581], [-6.009, 8.439, 16.792], [-4.516, 5.999, 17.017], [-2.516, 3.014, 16.875], [3.184, 8.75, 17.035], [-3.27, 14.02, 16.838], [-1.684, 11.604, 17.039], [0.258, 8.463, 16.957], [1.767, 6.024, 17.038], [-4.613, 11.271, 16.845], [-3.126, 8.76, 16.968], [-1.123, 5.705, 16.917], [0.362, 3.207, 17.078], [-4.79, 15.132, 18.084], [-3.437, 12.417, 18.248], [-1.398, 9.641, 18.02], [0.062, 6.75, 18.344], [-6.185, 12.417, 18.076], [-4.811, 9.564, 18.192], [-2.776, 6.848, 18.036], [-1.239, 4.062, 18.352], [-7.565, 9.601, 18.073], [-6.153, 6.881, 18.25], [0.015, 12.386, 18.077], [1.478, 9.711, 18.222], [-7.818, 7.911, 19.491], [-1.729, 13.324, 19.382], [-0.046, 10.603, 19.474], [1.675, 7.818, 19.387], [-4.884, 13.433, 19.534], [-3.155, 10.525, 19.33], [-1.47, 7.914, 19.413], [0.478, 4.936, 19.435], [-6.332, 10.678, 19.479], [-4.459, 7.77, 19.409], [-2.997, 5.168, 19.486], [-1.0, 2.088, 19.438]]}}], "notes_on_the_results": {"notes": ["in cell 1 the two interfaces together are rich in the semiconductor's anions, as the search could choose among a face's endings and add atoms; a real contact with fewer to draw on could have another barrier", "at this strain the contact's ideal crystal is unstable, and distorts in the cell as it does in the bulk; the interface energy is rough, since a thin film needn't distort just as that bulk does, and each 0.03 eV an atom between them is worth about 0.3 J/m², or 32% of the interface energy", "at electron barriers under 0.17 eV the Fermi level is inside r²SCAN's own conduction band, whose electrons may hold the barrier up", "the search could add or remove atoms at the chemical potentials given, as if from a reservoir, and the interface energy includes what that gained; had the two crystals been their only source, with pure elements left over or the alloy's proportions shifted, the same cells would give 1.30 J/m², or less if those elements reacted in turn", "along (001) this ordered alloy is a stack of pure planes, and the search tried only three of each face's four endings, so which parent compound's layer meets the contact, and a surplus of up to a plane, may come from that limit or from only a slight preference", "the calculated gap is 0.2 to 0.4 eV narrower than the measured one"]}, "run_times": ["structure search with the learned potential PET-MAD, 7 runs (106 to 210 atoms): 442 to 624 s each on 16 vCPUs (AMD EPYC, Intel Xeon).", "r²SCAN relaxation in our DFT code, 2 runs (189 to 210 atoms): 1,131 to 1,255 s each on 16 vCPUs (AMD EPYC).", "r²SCAN single point in our DFT code (189 atoms): 552 s on 60 vCPUs (AMD EPYC).", "r²SCAN single point in our DFT code (210 atoms): 274 s on 60 vCPUs (AMD EPYC).", "relaxation of the strained bulk contact with the learned potential PET-MAD, 2 runs (2 atoms): 10 s each on 4 vCPUs (AMD EPYC).", "relaxations of a shaken bulk supercell with the learned potential PET-MAD, 2 runs (72 to 96 atoms): 63 to 66 s each on 16 vCPUs (AMD EPYC, Intel Xeon).", "r²SCAN relaxation of a bulk supercell of the contact in our DFT code, 2 runs (72 to 96 atoms): 561 to 715 s each on 16 vCPUs (Intel Xeon).", "r²SCAN single point of a bulk supercell of the contact in our DFT code, 4 runs (72 to 96 atoms): 108 to 648 s each on 16 vCPUs (AMD EPYC, Intel Xeon).", "r²SCAN single points of the bulk references in our DFT code (2 atoms): 4 s on 16 vCPUs (AMD EPYC)."]}